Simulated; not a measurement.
{"material": "AlN with Mg on 16.7% of the cation sites and Ti on 16.7% of the cation sites, as a (0001) film at -3% biaxial strain", "series": ["AlN with n Mg on cation sites and n Ti on cation sites, in a cell of 48 formula units, as a film at -3% strain: the number n changes", "AlN with 8 Mg on cation sites and 8 Ti on cation sites, in a cell of 48 formula units, as a film: the strain changes", "AlN with 8 X on cation sites and 8 Ti on cation sites, in a cell of 48 formula units, as a film at -3% strain: the element X changes", "AlN with 8 Mg on cation sites and 8 X on cation sites, in a cell of 48 formula units, as a film at -3% strain: the element X changes"], "method": "Plane-wave PAW DFT in our DFT code, with static nuclei, in a neutral periodic cell of 48 formula units, Al32Mg8Ti8N48. Structures were searched with the learned potential PET-MAD, which also proposed the steps, and relaxed on r²SCAN+rVV10's forces at the k-point (¼, ¼, ¼). Values in r²SCAN, PBEsol and LDA are each relaxed again in that functional, on its own lattice, and HSE06's are single points on the r²SCAN+rVV10 structures. Energies, gaps and charges are taken on four k-points that include Γ, after a search for lower electronic states, which also tries spin in the main method, and in the others if the gap is narrow. A gap is between the last filled and the first empty level there, a defect's included. The smooth cutoff is centred at 570 eV, or 510 eV in HSE06. The film is a bulk cell with no surfaces, whose plane is held at this strain from the same composition's stress-free wurtzite phase (positive is tensile). Its height is free. The cations are in one fixed quasi-random arrangement. Coordinations are Hoppe's effective ones, with their weighted bond lengths. The layered structure is the wurtzite's own cell, relaxed with each column's mean buckling held at zero, so it needn't be a minimum. Two cells' levels are lined up by the mean electrostatic potential at their N atoms. There is no vibrational, surface or interface energy.", "known_errors": ["The checks against measurements give mean differences, for r²SCAN+rVV10 unless another method is named. Our marks were set beforehand. A value's is in brackets, and changes between compositions or stresses have to be within 50% of their size, with 80% going the right way.", "The lattice constant a, against AlScN and GaScN films: 0.8% off on 13 values (mark 1%); the changes are 31% off; 9 of 9 go the right way. This met our marks.", "The ratio c/a, against AlScN, AlBN, GaScN and ZnMgO films: 0.9% off on 20 values (mark 1.5%); the changes are 33% off; 12 of 12 go the right way. This met our marks.", "The HSE06 gap, against AlScN, AlBN, AlYN and ZnMgO films: 12% off on 13 values (mark 10%); the changes are 39% off; 7 of 8 go the right way. This missed our marks.", "The dopant's share past which rock salt is lower than wurtzite, against where it first appears in films: 33% off on 4 values (mark 25%). This missed our marks. It's 49% against 35 to 40% in AlScN, 37% against 58% in ZnMgO, and 19% against 30% in AlCrN.", "Other dopants weren't checked, nor the effects of vacancies or strain.", "VASP's r²SCAN+rVV10 differs by 1% on 7 energies (of 339 meV per formula unit on average).", "In undoped crystals, on 33 energies (of 350 meV per formula unit on average), the differences from the RPA are 3% for r²SCAN+rVV10, 5% for r²SCAN, 9% for PBEsol, 6% for LDA and 4% for HSE06.", "A doped cell's stress-free phases are searched twice, the second time harder. So a lower form may remain.", "Another quasi-random arrangement of the dopants changed 36 energies between phases by 5% on average, and 27 meV per formula unit at most."], "energy_over_the_wurtzite_phase_meV_per_formula_unit": {"layered hexagonal (held flat)": {"r²SCAN+rVV10": 499.2, "r²SCAN": 503.2, "PBEsol": 460.3, "LDA": 464.9, "HSE06": 494.7, "methods_agree_on_the_sign": "yes"}}, "lowest_of_these": {"r²SCAN+rVV10": "wurtzite", "r²SCAN": "wurtzite", "PBEsol": "wurtzite", "LDA": "wurtzite", "HSE06": "wurtzite"}, "changes": {"from": "AlN with Mg on 16.7% of the cation sites and Ti on 16.7% of the cation sites, as a (0001) film at 0% biaxial strain", "the layered hexagonal (held flat) phase's energy over the wurtzite phase's, in meV per formula unit": {"r²SCAN+rVV10": 246.4, "r²SCAN": 241.5, "PBEsol": 240.5, "LDA": 251.1, "HSE06": 241.4, "methods_agree_on_the_sign": "yes"}, "the wurtzite phase's gap, in eV": {"r²SCAN+rVV10": -0.12, "r²SCAN": -0.11, "PBEsol": -0.12, "LDA": -0.12, "HSE06": -0.14, "methods_agree_on_the_sign": "yes"}, "the wurtzite phase's last filled and first empty levels, in eV": {"HSE06": [0.01, -0.12]}}, "phases": {"wurtzite": {"search": "PET-MAD relaxed 17 starts, of which 17 kept this phase, and r²SCAN+rVV10 refined 1.", "r²SCAN+rVV10": {"a_A": 3.09, "c_A": 5.131, "c_over_a": 1.661, "mean_u": 0.3754, "least_and_most_buckling_of_a_column_A": [0.52, 0.73], "volume_per_cation_site_A3": 21.22, "by_element": {"Al": {"coordination": 3.9, "bond_A": 1.87, "bader_charge_e": 2.5}, "Mg": {"coordination": 3.9, "bond_A": 2.016, "bader_charge_e": 1.69}, "Ti": {"coordination": 3.9, "bond_A": 1.899, "bader_charge_e": 2.02}, "N": {"coordination": 3.9, "bond_A": 1.892, "bader_charge_e": -2.29}}, "mean_stress_in_the_plane_GPa": -12.2}, "r²SCAN": {"a_A": 3.094, "c_A": 5.139}, "PBEsol": {"a_A": 3.097, "c_A": 5.14}, "LDA": {"a_A": 3.073, "c_A": 5.096}, "gap_eV": {"r²SCAN+rVV10": 1.7, "r²SCAN": 1.71, "PBEsol": 1.44, "LDA": 1.42, "HSE06": 2.6}}, "layered hexagonal (held flat)": {"r²SCAN+rVV10": {"a_A": 3.09, "c_A": 4.572, "c_over_a": 1.48, "mean_u": 0.5, "least_and_most_buckling_of_a_column_A": [0.0, 0.0], "volume_per_cation_site_A3": 18.9, "by_element": {"Al": {"coordination": 3.2, "bond_A": 1.774, "bader_charge_e": 2.52}, "Mg": {"coordination": 3.5, "bond_A": 1.901, "bader_charge_e": 1.69}, "Ti": {"coordination": 3.5, "bond_A": 1.845, "bader_charge_e": 2.02}, "N": {"coordination": 3.3, "bond_A": 1.802, "bader_charge_e": -2.3}}, "mean_stress_in_the_plane_GPa": -52.3}, "r²SCAN": {"a_A": 3.094, "c_A": 4.598}, "PBEsol": {"a_A": 3.097, "c_A": 4.555}, "LDA": {"a_A": 3.073, "c_A": 4.494}, "gap_eV": {"r²SCAN+rVV10": 0.8, "r²SCAN": 0.83, "PBEsol": 0.51, "LDA": 0.44, "HSE06": 1.61}, "last_filled_and_first_empty_levels'_shifts_from_the_wurtzite_phase_eV": {"HSE06": [0.77, -0.22]}}}, "r²SCAN+rVV10_structure_of_the_wurtzite_phase": {"cell_A": [[9.27, 0.0, 0.0], [0.0, 10.704, 0.0], [0.0, 0.0, 10.262]], "fractional_positions": {"Al": "0.9959 0.0023 0.9976; 0.1666 0.2459 0.0024; 0.0035 0.1627 0.2498; 0.9964 0.0034 0.5029; 0.1658 0.2485 0.5039; 0.0001 0.1670 0.7490; 0.1640 0.4127 0.7452; 0.9949 0.6690 0.2578; 0.1640 0.9237 0.2514; 0.9980 0.4985 0.5098; 0.9938 0.6673 0.7442; 0.1646 0.9211 0.7470; 0.3299 0.1646 0.2526; 0.5010 0.4112 0.2526; 0.5018 0.2466 0.5007; 0.3334 0.4984 0.0029; 0.5043 0.7506 0.9909; 0.5032 0.9241 0.2553; 0.5084 0.7558 0.5041; 0.5017 0.9143 0.7482; 0.8344 0.2451 0.9941; 0.6664 0.1621 0.2540; 0.6675 0.0000 0.5011; 0.8339 0.2452 0.5032; 0.6657 0.1654 0.7426; 0.8310 0.4141 0.7453; 0.6640 0.4994 0.9946; 0.8321 0.9225 0.2555; 0.6696 0.4989 0.5060; 0.8318 0.7551 0.5051; 0.6683 0.6671 0.7488; 0.8342 0.9205 0.7504", "Mg": "0.1677 0.4106 0.2535; 0.3389 0.9975 0.9986; 0.3372 0.0029 0.5001; 0.3355 0.1634 0.7451; 0.5028 0.4140 0.7481; 0.3356 0.6727 0.7520; 0.6674 0.9983 0.9964; 0.8264 0.7563 0.9959", "Ti": "0.9989 0.4979 0.9945; 0.1613 0.7540 0.9991; 0.1645 0.7540 0.5012; 0.5009 0.2492 0.0002; 0.3355 0.6693 0.2419; 0.3334 0.4966 0.5025; 0.8351 0.4121 0.2509; 0.6687 0.6680 0.2513", "N": "0.9975 0.9990 0.1865; 0.1643 0.2394 0.1835; 0.9993 0.1673 0.4352; 0.1613 0.4193 0.4498; 0.9996 0.0036 0.6851; 0.1548 0.2534 0.6848; 0.0019 0.1690 0.9367; 0.1687 0.4153 0.9384; 0.9915 0.5079 0.1850; 0.1582 0.7521 0.1940; 0.9949 0.6628 0.4416; 0.1514 0.9131 0.4336; 0.9974 0.5003 0.6933; 0.1518 0.7549 0.6830; 0.0042 0.6599 0.9295; 0.1561 0.9129 0.9341; 0.3333 0.9971 0.2029; 0.5020 0.2479 0.1942; 0.3316 0.1820 0.4334; 0.5083 0.4172 0.4359; 0.3326 0.9847 0.6941; 0.5113 0.2451 0.6763; 0.3343 0.1775 0.9455; 0.4971 0.4195 0.9507; 0.3442 0.5030 0.1896; 0.5043 0.7548 0.1845; 0.3400 0.6704 0.4330; 0.5137 0.9109 0.4342; 0.3218 0.4980 0.6803; 0.5132 0.7504 0.6810; 0.3300 0.6658 0.9581; 0.5030 0.9040 0.9279; 0.6686 0.0011 0.1974; 0.8340 0.2472 0.1843; 0.6704 0.1669 0.4364; 0.8356 0.4148 0.4392; 0.6695 0.9998 0.6849; 0.8351 0.2497 0.6869; 0.6687 0.1774 0.9286; 0.8304 0.4138 0.9363; 0.6673 0.4963 0.1864; 0.8332 0.7529 0.2014; 0.6707 0.6639 0.4378; 0.8354 0.9176 0.4407; 0.6795 0.5057 0.6840; 0.8332 0.7526 0.6881; 0.6581 0.6572 0.9339; 0.8450 0.9240 0.9276"}}, "run_times": ["one phase's search with PET-MAD, and its r²SCAN+rVV10 relaxations in our DFT code, 2 runs (96 atoms): 108 to 246 s each on 8 vCPUs (AMD EPYC).", "one phase's r²SCAN+rVV10 relaxations in our DFT code as a clamped film, with starts and steps from PET-MAD (96 atoms): 235 s on 8 vCPUs (Intel Xeon).", "one route's r²SCAN+rVV10 relaxations and elastic bands in our DFT code, with starts and steps from PET-MAD (96 atoms): 694 s on 8 vCPUs (AMD EPYC 9755).", "r²SCAN+rVV10 single points in our DFT code, with a search for lower electronic states and Bader charges (96 atoms): 617 s on 8 vCPUs (AMD EPYC 9755).", "the phases, bands and saddle relaxed again in r²SCAN, in our DFT code, with steps from PET-MAD (96 atoms): 457 s on 8 vCPUs (AMD EPYC 9755).", "r²SCAN single points in our DFT code, with a search for lower electronic states (96 atoms): 266 s on 8 vCPUs (AMD EPYC 9755).", "the phases, bands and saddle relaxed again in PBEsol, in our DFT code, with steps from PET-MAD (96 atoms): 429 s on 8 vCPUs (AMD EPYC 9755).", "PBEsol single points in our DFT code, with a search for lower electronic states (96 atoms): 265 s on 8 vCPUs (AMD EPYC 9755).", "the phases, bands and saddle relaxed again in LDA, in our DFT code, with steps from PET-MAD (96 atoms): 404 s on 8 vCPUs (AMD EPYC 9755).", "LDA single points in our DFT code, with a search for lower electronic states (96 atoms): 233 s on 8 vCPUs (AMD EPYC 9755).", "HSE06 single points in our DFT code, with a search for lower electronic states (96 atoms): 55 s on one H100."]}